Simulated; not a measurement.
{"formula": "MoSeS", "space_group": "P-6m2", "property": "spontaneous polarisation and its reversal", "method": {"name": "the symmetry of the structure as r²SCAN+rVV10 relaxed it, within 0.03 Å", "program": "dft", "known_error": "A shallow polar well can be lost in this method, as that of SbSI, a real ferroelectric, was in our tests."}, "caution": "The crystal's structure or ground state is in some doubt; see the notes after the results.", "values": {"spontaneous_polarisation_μC_per_cm2": 0}, "structure": {"cell": {"a": 3.237, "c": 12.767}, "sites": [["Mo", "1a", 0, 0, 0], ["Mo", "1d", "1/3", "2/3", 0.5], ["Se", "2g", 0, 0, 0.3683], ["S", "2h", "1/3", "2/3", 0.1203]], "relaxed_in": "r²SCAN+rVV10", "starting_structure": "a calculated one from the Materials Project"}, "ground_state": {"method": "r²SCAN+rVV10", "program": "dft", "energy_above_hull_meV_per_atom": 13, "magnetic_order": "none"}, "notes_on_the_results": {"notes": ["The polar starting structure relaxes into one that isn't polar, and so has nothing to reverse.", "The remaining notes are on the crystal's structure and ground state.", "The crystal's relaxation moved far from the starting structure.", "The crystal's relaxation began in space group Amm2 with 6 atoms in the primitive cell, and ended within 0.03 Å of the higher symmetry of space group P-6m2.", "At its size, the gap in r²SCAN+rVV10 is typically 20 to 40% too narrow, by our tests, and can be under half the real one."]}}